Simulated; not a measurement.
{"formula": "Y2Ir3PtAl4", "space_group": "P-4m2", "property": "optical response and colour of a metal", "method": {"name": "r²SCAN", "program": "dft", "known_error": "In our tests on 21 metals, its reflectance near 633 nm missed the measured one by 4 percentage points in the median, but by 19 to 28 in copper, TiN and AuAl₂, and in an earlier test by 38 in VN."}, "notes": ["The spectrum is that of independent particles, without local fields or spin–orbit coupling. The free electrons' damping isn't calculated, but taken as 0.1 eV. The transitions between bands are smeared by 0.1 eV, and their lifetimes, which would smooth peaks and dips, are left out.", "A reflectance is a flat surface's at normal incidence, and the colour is that of its mirror reflection in daylight. They and ε are means over polarisations. The film is free-standing and has that mean ε, and the sunlight is AM1.5G. The sphere is far smaller than the wavelength, and a value for a range is a mean over photon energy. The dip is the lowest clear local minimum from 390 to 750 nm, and its place is only rough.", "The lowest plasmon is taken as the first energy at which ε₁ rises through zero with an ε₂ under 2, or under 5 if that zero is sharp. The strongest peak of energy loss can lie far higher. Over 8 eV ε₁ often grazes zero, so the plasmon can be many eV wide, and another zero could have counted. Its energy hasn't been tested against measurement."], "values": {"unscreened_plasma_energy_of_free_electrons_eV": 4.29, "least_unscreened_plasma_energy_over_polarisations_eV": 3.8, "polarisation_of_plasmon_and_onset": "across c", "lowest_plasmon_eV": 17.65, "interband_onset_eV": null, "reflectance_percent": {"450 nm": 56, "550 nm": 50, "633 nm": 52, "650 nm": 52}, "permittivity_at_633_nm": {"ε1": 0.19, "ε2": 18}, "dip_in_reflectance": {"wavelength_nm": 550, "reflectance_percent": 50}, "interband_ε2": {"0.5 eV": 76, "0.75 eV": 37, "1 eV": 29, "1.25 eV": 22, "1.5 eV": 22, "2 eV": 18, "3 eV": 13, "5 eV": 6.5}, "colour_CIELAB": {"L*": 77, "a*": 3, "b*": -4, "C*": 5}, "sunlight_absorbed_by_an_opaque_piece_percent": 41, "daylight_through_a_10_nm_film_percent": 25, "width_of_hyperbolic_range_eV": 0.0, "absorption_of_a_small_sphere_in_water_um2_per_um3": {"400 to 700 nm": 15, "700 to 1350 nm": 6.1}, "mean_interband_ε2_from_800_to_2500_nm": 33}, "structure": {"cell": {"a": 4.147, "c": 10.38}, "sites": [["Y", "2g", 0, 0.5, 0.2462], ["Ir", "1a", 0, 0, 0], ["Ir", "2g", 0, 0.5, 0.6363], ["Pt", "1b", 0.5, 0.5, 0], ["Al", "1c", 0.5, 0.5, 0.5], ["Al", "1d", 0, 0, 0.5], ["Al", "2g", 0, 0.5, 0.8728]], "relaxed_in": "r²SCAN", "starting_structure": "a calculated one from the Alexandria database"}, "ground_state": {"method": "r²SCAN", "program": "dft", "energy_above_hull_meV_per_atom": 56, "magnetic_order": "none"}, "notes_on_the_results": {"notes": ["The free electrons' plasma energy is 4.29 eV (4.5 across c and 3.8 along c). The plasmon is given for light polarised across c, where the crystal conducts best. That polarisation's ε₁ first rises through zero at 1.19 eV, but with an ε₂ of 23 that is too damped to count as a plasmon. The lowest zero that is sharp, or has little loss, is the plasmon at 17.65 eV.", "Up to 8 eV, the mean ε₂ of the transitions between bands has a local peak of 7.2 at 5.5 eV. For light polarised across c, the ε₂ of the transitions between bands is already over 1 at 0.3 eV, the lowest energy that is looked at, so no onset is given. A clear window, in which it stays under 1 just above the plasmon, is looked for only where the plasmon lies under 5 eV.", "At 633 nm, by axis, ε is 1.7 + 20i across c and −2.8 + 14i along c.", "Between 0.5 and 5 eV, a small sphere of it in water absorbs with its most prominent peak at 4.52 eV, where its cross-section for each volume is 71 μm² per μm³ and ε is −2.5 + 5.3i for the polarisation that absorbs most. The sphere's plasmon needs ε₁ near −3.5 and a small ε₂.", "From 2.28 eV to 2.73 eV, ε₁ is negative for one polarisation and positive for another, and that is the widest of several such stretches. But to count as hyperbolic it has to be larger in size than ε₂ in both, and no such range is 0.05 eV wide. Within that stretch it comes nearest at 2.61 eV, where ε is −3.5 + 19i across c and 2.9 + 17i along c."]}, "run_times": {"this_property": ["r²SCAN single point with independent-particle optics (10 atoms, 384 k-points, 192-point k-mesh for the optics, 139 bands, k·p interpolation between the k-points): 90 s on 4 vCPUs (AMD EPYC)."]}}